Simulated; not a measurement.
{"formula": "Ag5SbS4", "space_group": "Cmc2_1", "property": "an insulator's quasiparticle gap, as photoemission measures it", "method": {"name": "G₀W₀, starting from the crystal as relaxed in r²SCAN", "program": "dft", "settings": {"start": "r²SCAN"}, "as_run": ["G₀W₀ from r²SCAN, by the DFT code, on the structure that r²SCAN relaxed in the DFT code, with the screening's full dependence on frequency and without spin–orbit coupling or phonons."], "by_quantity": ["band gap, least direct gap: G₀W₀ from r²SCAN"], "in_general": "One step of many-body perturbation theory corrects a starting functional's band edges for screened exchange and correlation. Excitons, phonons and spin–orbit coupling, which usually lower absorption edges, are left out. Started from r²SCAN it averaged 0.1 eV above 24 simple solids' measured gaps, and started from HSE06 0.3, scattering by 0.2. Those tests extrapolated the basis, where this calculation takes the DFT code's correction for it, and their errors needn't hold where compact d or f levels form a band edge. The DFT code calculates the quasiparticle levels. Our own scripts extrapolate them in k-points, apply the DFT code's correction for the incomplete basis, interpolate the corrections onto the crystal's denser bands, and for heavy atoms may estimate spin–orbit coupling from its effect in r²SCAN."}, "notes": ["G₀W₀ from r²SCAN, by the DFT code, on the structure that r²SCAN relaxed in the DFT code, with the screening's full dependence on frequency and without spin–orbit coupling or phonons."], "caution": "Some of these results are doubtful; see the notes after them.", "values": {"band_gap_by_G₀W₀_from_r²SCAN_in_eV": 1.61, "least_direct_gap_by_G₀W₀_from_r²SCAN_in_eV": 1.61, "excess_of_the_least_direct_gap_over_the_band_gap_by_G₀W₀_from_r²SCAN_in_eV": 0}, "structure": {"cell": {"a": 7.79, "b": 12.387, "c": 8.811}, "sites": [["Ag", "4a", 0, 0.1426, 0], ["Ag", "8b", 0.1927, 0.0592, 0.3485], ["Ag", "8b", 0.1845, 0.3776, 0.161], ["Sb", "4a", 0, 0.3267, 0.5645], ["S", "4a", 0, 0.0254, 0.6522], ["S", "4a", 0, 0.4843, 0.9713], ["S", "8b", 0.2318, 0.2659, 0.3974]], "relaxed_in": "r²SCAN", "starting_structure": "a measured one from the Crystallography Open Database"}, "notes_on_the_results": {"notes": ["Band gap by G₀W₀: 1.61 eV, direct, at Γ.", "In r²SCAN, G₀W₀'s two edge states lie 1.02 eV apart. With bare exact exchange in place of r²SCAN's exchange and correlation they would lie 7.1 eV apart, so screening takes back 5.5 eV. The quasiparticles' weights Z are 0.75 at the top and 0.78 at the bottom.", "Convergence: 16 k-points, with the screening and the empty bands cut off at 100 eV, give an unconverged 1.29 eV between the final edge states. Extrapolating the mesh, from 8 and 16 points, changes that by +0.02 eV. The DFT code's own correction for the incomplete basis, taken from two further runs on that finer mesh, one without it and one with it and with the program's own choice of bands and screening cutoff, changes those states' separation by +0.30 eV. The numerical error is about ±0.25 eV, mostly from the basis. That error's share from the basis isn't measured for this crystal, but is taken as 40% of the correction, and at least 0.25 eV.", "The compact d levels of Ag converge very slowly with the basis in GW, so where they form a band edge, the gap rests on the DFT code's correction for that basis, and may be off by a few tenths of an eV. Spin–orbit coupling narrows r²SCAN's gap by 0.03 eV, and with its effect on each edge G₀W₀ would give about 1.59 eV."], "on_the_method": {"caveats": ["The compact d levels of Ag converge very slowly with the basis in GW, so where they form a band edge, the gap rests on the DFT code's correction for that basis, and may be off by a few tenths of an eV.", "The numerical error is about ±0.25 eV, mostly from the basis. That error's share from the basis isn't measured for this crystal, but is taken as 40% of the correction, and at least 0.25 eV."], "uncertainty_of_the_calculation": {"band gap": "0.25 eV"}}}, "run_times": {"this_calculation": ["G₀W₀@r²SCAN quasiparticle energies with their ground state, 2 runs (20 atoms, 1,099 bands, 100 eV screening cutoff): 37 s (8 k-points) and 1.8 min (16 k-points) on 16 vCPUs.", "G₀W₀@r²SCAN quasiparticle energies without the basis correction, with their ground state (20 atoms, 16 k-points, 1,099 bands, 100 eV screening cutoff): 2.6 min on 16 vCPUs (Intel Xeon).", "G₀W₀@r²SCAN quasiparticle energies with the basis correction, with their ground state (20 atoms, 16 k-points, 693 bands, 101 eV screening cutoff): 2.4 min on 16 vCPUs (Intel Xeon).", "r²SCAN single point with band energies, 2 runs (20 atoms, 36 k-points): 21 s (bands at 4 k-points) and 23 s (bands at 1 k-point) on 4 vCPUs (Intel Xeon).", "r²SCAN+SOC single point with band energies (20 atoms, 36 k-points, with a search for the band edges over many further k-points): 61 s on 16 vCPUs (AMD EPYC).", "Together these used 2.3 vCPU-hours."]}}